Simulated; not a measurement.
{"formula": "(NO)(BrOF4)", "space_group": "Pnma", "property": "spin–orbit splittings at the band edges", "method": {"name": "r²SCAN with spin–orbit coupling", "program": "dft", "known_error": "In our tests on 11 semiconductors with no atom heavier than tellurium, r²SCAN's split-off energies were typically 5% under the measured ones (in Carrier and Wei, arXiv:cond-mat/0403409), while its gaps are usually too narrow, and its spin splittings have had only one test against measurement (Sakano et al., arXiv:1205.3005)."}, "notes": ["The bands, and so the gap, were made self-consistent with spin–orbit coupling, with no atom moved.", "The crystal has an inversion, which with time reversal keeps every level twofold, so no band's spins are split.", "Coordinates of k are in the reciprocal axes of the conventional cell.", "The remaining notes are on the crystal's structure and ground state.", "A real form can lie above another if it is made at high pressure or temperature. DFT can also misrank two forms, as r²SCAN puts rutile above anatase, and hcp Co above bcc.", "In a crystal of molecules, the gap in r²SCAN+rVV10 was typically 35 to 45% narrower than by G₀W₀ in our tests."], "structure": {"cell": {"a": 5.528, "b": 5.824, "c": 13.699}, "sites": [["N", "4c", 0.0649, 0.25, 0.1464], ["Br", "4c", 0.3382, 0.25, 0.8536], ["O", "4c", 0.0773, 0.25, 0.5831], ["O", "4c", 0.2418, 0.25, 0.1135], ["F", "8d", 0.0346, 0.5138, 0.2661], ["F", "8d", 0.1815, 0.0271, 0.9305]], "relaxed_in": "r²SCAN+rVV10", "starting_structure": "a measured one from the Crystallography Open Database"}, "values": {"r²SCAN_gap_without_the_coupling_eV": 2.92, "r²SCAN_gap_with_the_coupling_eV": 2.92, "valence_top_at": "near k = (0, 0.33, 0)", "conduction_bottom_at": "Γ", "valence_spin_splitting_meV": 0, "valence_spin_splitting_coefficient_α_eV_Å": 0, "conduction_spin_splitting_meV": 0, "conduction_spin_splitting_coefficient_α_eV_Å": 0}, "ground_state": {"method": "r²SCAN+rVV10", "program": "dft", "energy_above_hull_meV_per_atom": 89, "magnetic_order": "none"}, "notes_on_the_results": {"notes": ["Without the coupling, neither edge is a threefold level that lies clear of the other bands, so no split-off energy is given.", "The remaining notes are on the crystal's structure and ground state.", "The crystal lies 89 meV per atom above another structure of this formula, one from our own calculations in space group C2/m, made of separate BrF₄ and NO₂ groups."]}, "run_times": {"this_property": ["r²SCAN single point (32 atoms, 24 k-points): 11 s on 4 vCPUs (AMD EPYC).", "r²SCAN single point (32 atoms, 100 k-points): 10 s on 16 vCPUs (AMD EPYC).", "r²SCAN single point with band energies, 2 runs (32 atoms, 24 k-points): 13 s (bands at 72 k-points) and 14 s (bands at 42 k-points) on 16 vCPUs (AMD EPYC).", "r²SCAN+SOC single point with band energies (32 atoms, 24 k-points, with a search for the band edges over many further k-points): 27 s on 16 vCPUs (AMD EPYC).", "Together these used 18 vCPU-minutes."]}}